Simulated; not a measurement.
{"formula": "CeRh2Si", "space_group": "Cmcm", "property": "optical response and colour of a metal", "method": {"name": "r²SCAN", "program": "dft", "known_error": "In our tests on 21 metals, its reflectance near 633 nm missed the measured one by 4 percentage points in the median, but by 19 to 28 in copper, TiN and AuAl₂, and in an earlier test by 38 in VN."}, "notes": ["The spectrum is that of independent particles, without local fields or spin–orbit coupling. The free electrons' damping isn't calculated, but taken as 0.1 eV. The transitions between bands are smeared by 0.1 eV, and their lifetimes, which would smooth peaks and dips, are left out.", "A reflectance is a flat surface's at normal incidence, and the colour is that of its mirror reflection in daylight. They and ε are means over polarisations. The film is free-standing and has that mean ε, and the sunlight is AM1.5G. The sphere is far smaller than the wavelength, and a value for a range is a mean over photon energy.", "These are the figures of the magnetic order that is given, and can change much with that order. The plasma energy and colour can be far off if the moments are false. Correlation, which makes the electrons of a narrow f band heavier, is left out, so the real plasma energies are probably lower. r²SCAN misplaces the f levels of Ce, so the transitions from or to them are unreliable.", "The lowest plasmon is taken as the first energy at which ε₁ rises through zero with an ε₂ under 2, or under 5 if that zero is sharp. The strongest peak of energy loss can lie far higher. Over 8 eV ε₁ often grazes zero, so the plasmon can be many eV wide, and another zero could have counted. Its energy hasn't been tested against measurement.", "The remaining notes are on the crystal's structure and ground state.", "r²SCAN leaves the 4f electron of trivalent Ce at the Fermi level, which can make an insulator a metal. A partly filled 4f shell has several states in r²SCAN, and a calculation can end in one that is up to 0.1 eV per atom above the lowest.", "r²SCAN can give a metal moments that are too large, or that the real one lacks, and can choose the wrong order."], "structure": {"cell": {"a": 4.009, "b": 18.05, "c": 4.033}, "sites": [["Ce", "4c", 0, 0.0983, 0.25], ["Rh", "4c", 0, 0.4509, 0.25], ["Rh", "4c", 0, 0.7502, 0.25], ["Si", "4c", 0, 0.3202, 0.25]], "relaxed_in": "r²SCAN", "starting_structure": "a measured one from the Crystallography Open Database"}, "values": {"unscreened_plasma_energy_of_free_electrons_eV": 2.63, "least_unscreened_plasma_energy_over_polarisations_eV": 2.12, "polarisation_of_plasmon_and_onset": "along b", "lowest_plasmon_eV": 14.43, "interband_onset_eV": null, "reflectance_percent": {"450 nm": 55, "550 nm": 54, "633 nm": 53, "650 nm": 53}, "permittivity_at_633_nm": {"ε1": 4.8, "ε2": 23}, "interband_ε2": {"0.5 eV": 56, "0.75 eV": 41, "1 eV": 31, "1.25 eV": 31, "1.5 eV": 26, "2 eV": 23, "3 eV": 16, "5 eV": 7.2}, "colour_CIELAB": {"L*": 78, "a*": 0, "b*": -1, "C*": 1}, "sunlight_absorbed_by_an_opaque_piece_percent": 44, "daylight_through_a_10_nm_film_percent": 20, "width_of_hyperbolic_range_eV": 0.0, "absorption_of_a_small_sphere_in_water_um2_per_um3": {"400 to 700 nm": 13, "700 to 1350 nm": 4.6}, "mean_interband_ε2_from_800_to_2500_nm": 36}, "ground_state": {"method": "r²SCAN", "program": "dft", "energy_above_hull_meV_per_atom": 0, "magnetic_order": "ferromagnetic"}, "notes_on_the_results": {"notes": ["The DFT code found the electrons' ground state again for the spectrum, with its own PAW datasets, at the structure that an earlier build had relaxed. The spectrum's ε₁ includes, at each photon energy, the part from the empty bands above those that are summed, and from the atoms' cores where their datasets allow that.", "The free electrons' plasma energy is 2.63 eV (2.1 along a, 3.0 along b and 2.7 along c). The plasmon is given for light polarised along b, where the crystal conducts best. That polarisation's ε₁ first rises through zero at 1.11 eV, but with an ε₂ of 27 that is too damped to count as a plasmon. The lowest zero that is sharp, or has little loss, is the plasmon at 14.43 eV.", "For light polarised along b, the ε₂ of the transitions between bands is already over 1 at 0.3 eV, the lowest energy that is looked at, so no onset is given. A clear window, in which it stays under 1 just above the plasmon, is looked for only where the plasmon lies under 5 eV.", "The absorption of a small sphere of it in water has no strong, clear peak between 0.5 and 5 eV, but rises to 63 μm² per μm³ by 5 eV. The sphere's plasmon needs ε₁ near −3.5 and a small ε₂.", "From 4.79 eV to 5.66 eV, ε₁ is negative for one polarisation and positive for another, and that is the widest of several such stretches. But to count as hyperbolic it has to be larger in size than ε₂ in both, and no such range is 0.05 eV wide. Within that stretch it comes nearest at 5.44 eV, where ε is −2.0 + 7.3i along a, 1.4 + 7.6i along b and −0.54 + 6.1i along c."]}, "run_times": {"this_property": ["r²SCAN single point with independent-particle optics (8 atoms, 576 k-points, 90 empty bands, k·p interpolation between the k-points, spin-polarised): 2.4 min on 16 vCPUs (Intel Xeon)."]}}